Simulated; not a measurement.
{"material": "amorphous Ge₇Se₈₆S₇", "family": "selector and phase-change alloys", "design": {"base": "Se", "second": "Ge", "second_percent": 7, "third": "S", "third_percent": 7, "fourth": null, "fourth_percent": 0}, "nominal_atomic_percent": {"Ge": 7.0, "S": 7.0, "Se": 86.0}, "method": "One cell of this glass, which learned potentials quenched from the melt and DFT then relaxed. One cell's values scatter about the glass's. The melts were cooled under a load, which was chosen to bring six trial glasses near their measured densities. So fast a quench leaves more disorder than a real glass has, and the composition may really crystallise or unmix. VASP then calculated the cells in r²SCAN+rVV10 at one k-point, without spin. A cell counts as relaxed if no force is over 0.15 eV/Å. A learned potential proposes how the ions follow a strain or a field, and directions in which it slides are pinned. That can leave one cell's modulus a fifth too high. The moduli are Voigt's averages, an upper bound. Neighbours are counted within 0.4 Å of the sum of their covalent radii but not across four-membered rings, and their means are over the atoms. The mean bond length averages each kind of bond's median. The formation energy is from the elements' crystals and molecules, whose runs had their own cutoff and k-meshes, with no correction. The electrons' responses are plain r²SCAN's. The spectrum is of independent electrons on a finer mesh, with the empty bands raised by HSE06's shift. Tauc's line is fitted where α is 100,000 to 400,000 per cm. The index is at 1550 nm, from that spectrum alone. The index leaves out the defects' absorption, below the Tauc gap or under 0.25 eV in r²SCAN. A nearly gapless cell's index can be a fifth from the others'.", "check_against_measurements": {"summary": "Against measurements on chalcogenide films and glasses, this method's mean error, and its root-mean-square error in a change, were: density 3% low and 4% (32 cases, and 1 with no value); Young's modulus 14% low and 20% (32 cases); index 7% high and 11% (18 cases); dielectric constant κ 4% high and 24% (8 cases, and 2 with no value); Tauc gap 22% low and 29% (27 cases). Over amorphous materials of all sorts, they were 1% high and 2% for 50 bond lengths, and 1% high and 13% for 53 coordination numbers. Between like materials the Tauc gap did no better than predicting no change. There were too few cases to judge dielectric constant κ. No formation energy or thermal conductivity was compared.", "properties": {"density": {"bar": "met", "least_change_taken_as_resolved": "10%"}, "Young's modulus": {"bar": "missed, with an error in a change of 20%, against a bar of 13% and 44% for predicting no change", "least_change_taken_as_resolved": "22%"}, "refractive index": {"bar": "missed, with an error in a change of 11%, against a bar of 3.5% and 22% for predicting no change", "least_change_taken_as_resolved": "13%"}, "mean bond length": {"bar": "missed, with an error in a change of 2.7% among films, against a bar of 2% and 22% for predicting no change", "least_change_taken_as_resolved": "4%"}, "mean coordination number": {"bar": "missed, with an error in a change of 13% (15% among films), against a bar of 10% and 69% for predicting no change", "least_change_taken_as_resolved": "17%"}}, "failed": {"Tauc gap, between like materials": "an error in a change of 29%, against a bar of 9% and 24% for predicting no change"}}, "atoms_in_the_cell": {"Ge": 7, "S": 7, "Se": 86}, "density_g_per_cm3": 4.084, "youngs_modulus_gpa": 11.514, "mean_coordination": 2.14, "mean_bond_length_angstrom": 2.351, "formation_energy_ev_per_atom": 0.041, "bulk_modulus_gpa": 10.018, "shear_modulus_gpa": 4.4, "failures": [], "structure_from_the_learned_potential": {"cubic_cell_side_angstrom": 14.521, "positions_angstrom": {"Ge": [[8.293, 3.629, 3.167], [12.415, 13.912, 6.102], [11.285, 2.875, 11.204], [0.097, 14.074, 1.041], [0.934, 8.376, 11.931], [12.238, 9.281, 11.496], [0.694, 6.312, 5.506]], "S": [[8.352, 13.723, 8.084], [1.615, 8.241, 6.21], [4.09, 1.538, 3.07], [4.526, 0.46, 9.519], [5.351, 12.583, 2.891], [7.664, 13.246, 9.947], [1.416, 2.061, 8.663]], "Se": [[13.313, 9.145, 9.35], [12.476, 11.767, 2.402], [4.889, 13.063, 8.501], [13.203, 7.237, 4.561], [0.562, 7.645, 9.715], [8.613, 11.48, 2.386], [0.67, 12.845, 9.429], [8.944, 2.414, 5.111], [9.986, 10.022, 1.315], [12.463, 2.862, 0.75], [2.334, 5.107, 4.276], [6.469, 5.779, 13.2], [5.266, 2.336, 14.281], [6.086, 1.036, 12.537], [7.391, 8.526, 8.603], [8.854, 2.278, 1.297], [10.078, 11.9, 12.584], [1.089, 2.892, 6.681], [7.336, 5.295, 11.113], [7.932, 7.122, 3.725], [11.129, 10.743, 5.287], [11.135, 4.485, 14.208], [7.314, 0.47, 1.677], [8.292, 8.705, 0.121], [9.505, 0.426, 12.258], [10.08, 0.568, 8.325], [5.579, 1.22, 4.603], [2.679, 7.637, 2.042], [5.654, 6.019, 9.532], [10.858, 1.635, 3.913], [2.703, 7.104, 12.885], [8.933, 2.587, 11.357], [11.925, 7.125, 6.537], [4.563, 4.371, 13.353], [14.316, 4.838, 7.17], [9.003, 10.077, 7.947], [4.841, 10.873, 1.456], [8.339, 13.214, 0.634], [12.271, 11.652, 11.841], [0.661, 0.951, 2.893], [12.262, 13.696, 1.02], [12.132, 2.92, 8.979], [6.869, 5.236, 7.705], [3.702, 5.443, 6.251], [12.567, 1.7, 5.504], [6.292, 11.511, 12.646], [14.334, 11.533, 7.662], [1.323, 3.598, 13.063], [10.597, 5.109, 6.217], [5.981, 4.245, 3.415], [11.864, 13.524, 8.371], [4.469, 12.088, 14.01], [6.657, 2.881, 7.778], [1.187, 14.389, 13.458], [13.2, 4.05, 2.635], [1.359, 4.634, 10.966], [10.695, 13.051, 4.685], [1.207, 10.718, 12.23], [3.8, 7.773, 6.161], [5.4, 9.541, 11.587], [9.57, 5.67, 2.86], [5.771, 11.484, 4.706], [6.179, 6.365, 2.378], [14.014, 10.585, 1.046], [4.723, 2.16, 6.701], [10.314, 4.42, 8.388], [0.676, 4.946, 1.827], [12.156, 4.854, 12.145], [9.769, 7.455, 13.413], [5.442, 9.748, 9.27], [0.27, 1.625, 12.242], [2.372, 11.534, 10.34], [1.315, 12.044, 1.478], [9.013, 9.881, 5.534], [2.876, 3.391, 9.669], [3.651, 11.271, 5.788], [0.36, 7.345, 1.873], [0.004, 12.874, 5.722], [2.689, 14.288, 3.176], [8.705, 11.401, 10.686], [10.063, 8.365, 11.238], [3.11, 8.753, 0.042], [11.864, 0.936, 12.488], [3.253, 13.327, 6.748], [4.099, 0.062, 11.638], [13.416, 8.018, 13.118]]}}, "structure_relaxed_by_dft": {"cubic_cell_side_angstrom": 14.517, "positions_angstrom": {"Ge": [[8.318, 3.577, 3.2], [12.362, 13.845, 6.062], [11.133, 2.734, 11.246], [0.237, 14.068, 1.086], [0.951, 8.451, 11.96], [12.248, 9.167, 11.315], [0.568, 6.224, 5.465]], "S": [[8.277, 13.754, 8.182], [1.464, 8.129, 6.29], [4.169, 1.617, 3.059], [4.889, 0.747, 9.556], [5.581, 12.474, 3.089], [7.606, 13.216, 10.042], [1.459, 2.106, 8.678]], "Se": [[13.403, 8.978, 9.198], [12.543, 11.749, 2.354], [4.83, 13.288, 8.602], [13.084, 7.148, 4.471], [0.855, 7.787, 9.698], [8.685, 11.424, 2.322], [0.537, 12.818, 9.457], [8.927, 2.19, 5.058], [10.081, 10.066, 1.13], [12.427, 2.876, 0.739], [2.327, 5.068, 4.313], [6.511, 5.741, 13.046], [4.92, 2.464, 14.387], [5.638, 0.684, 13.015], [7.205, 8.696, 8.63], [8.687, 2.403, 1.146], [10.119, 11.75, 12.482], [0.986, 2.816, 6.662], [7.451, 5.364, 10.96], [8.513, 7.128, 3.701], [11.007, 10.683, 5.243], [11.144, 4.59, 14.261], [7.325, 0.473, 1.343], [8.351, 8.856, 14.413], [9.43, 0.2, 12.187], [10.06, 0.528, 8.419], [5.781, 1.262, 4.457], [2.707, 7.714, 2.089], [5.648, 5.967, 9.473], [10.847, 1.502, 3.81], [2.682, 7.123, 12.93], [8.786, 2.441, 11.473], [11.658, 7.03, 6.332], [4.584, 4.36, 13.099], [14.152, 4.719, 7.095], [8.837, 10.228, 7.929], [4.975, 10.755, 1.708], [8.701, 13.25, 0.624], [12.233, 11.569, 11.53], [0.789, 0.981, 2.925], [12.388, 13.713, 1.016], [12.101, 2.937, 9.051], [6.846, 5.427, 7.553], [3.484, 5.287, 6.392], [12.51, 1.636, 5.446], [6.226, 11.619, 12.849], [14.362, 11.501, 7.6], [1.248, 3.558, 12.981], [10.484, 4.899, 6.177], [6.147, 4.524, 3.569], [11.828, 13.468, 8.358], [4.438, 12.006, 14.327], [6.919, 3.05, 7.578], [1.267, 14.386, 13.46], [13.387, 3.957, 2.576], [1.224, 4.677, 10.925], [10.663, 12.994, 4.595], [1.195, 10.791, 12.314], [3.639, 7.621, 6.471], [5.394, 9.623, 11.746], [9.904, 5.367, 2.897], [5.687, 11.521, 5.036], [6.606, 6.587, 2.488], [14.126, 10.614, 1.013], [5.044, 2.017, 6.656], [10.258, 4.392, 8.407], [0.807, 4.879, 1.664], [12.069, 4.716, 12.114], [9.696, 7.41, 13.238], [5.286, 9.885, 9.436], [0.17, 1.555, 12.277], [2.325, 11.687, 10.455], [1.404, 12.033, 1.624], [8.824, 10.012, 5.509], [2.821, 3.597, 9.584], [3.487, 11.52, 5.979], [0.435, 7.266, 1.845], [14.514, 12.887, 5.687], [2.807, 14.346, 3.305], [8.571, 11.314, 10.706], [10.052, 8.28, 11.052], [3.186, 8.778, 0.04], [11.748, 0.816, 12.558], [3.168, 13.632, 6.871], [3.845, 0.501, 11.501], [13.375, 7.978, 13.021]]}}, "run_times": ["melt and quench on a learned NEP in LAMMPS, and an anneal on PET-MAD-S 1.6, 6 runs (100 atoms): 1,129 to 1,425 s each on 4 vCPUs (AMD EPYC).", "r²SCAN+rVV10 relaxation in VASP, 6 runs (100 atoms): 689 to 2,756 s each on 16 vCPUs (AMD EPYC).", "r²SCAN response to a field in VASP, 3 runs (100 atoms): 1,428 to 2,305 s each on 16 vCPUs (AMD EPYC, Intel Xeon).", "r²SCAN+rVV10 force constants in VASP, 3 runs (100 atoms): 704 to 1,125 s each on 16 vCPUs (AMD EPYC, Intel Xeon).", "r²SCAN+rVV10 elastic constants in VASP, 6 runs (100 atoms): 873 to 1,684 s each on 16 vCPUs (AMD EPYC, Intel Xeon).", "HSE06 levels in VASP, 4 runs (100 atoms): 215 to 269 s each on 16 vCPUs (AMD EPYC, Intel Xeon).", "r²SCAN optical spectrum in VASP, 4 runs (100 atoms): 523 to 1,431 s each on 16 vCPUs (AMD EPYC, Intel Xeon).", "r²SCAN response to a field in VASP, with no result: 273 s on 16 vCPUs (AMD EPYC)."]}